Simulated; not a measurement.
{"formula": "Sb2O5", "space_group": "Cmcm", "property": "Mössbauer parameters", "of": {"nucleus": "121Sb"}, "method": {"name": "r²SCAN", "program": "dft", "known_error": "In our tests its isomer shifts missed 16 measured ones by 0.5 mm/s on average, and its quadrupole couplings missed 83 measured ones of various elements, three of them Sb's, by 10% in the median."}, "notes": ["The parameters are for atoms at rest. Velocities are for the γ ray of 37.13 keV. The coupling is eQVzz, for the ground level's tabulated quadrupole moment Q of −543 mb (Stone, IAEA, INDC(NDS)-0833, 2021).", "The isomer shift is against InSb, from the density at the nucleus by a straight line that is fitted to the measured shifts of 16 sites. In our tests that line put InSb itself at +0.47 mm/s, and not at zero. How well it ranks similar crystals hasn't been tested.", "Spin–orbit coupling is left out, which can move the gradients at and beside Sb. In our tests it moved some heavy elements' by next to nothing, and Bi's in Bi₂Se₃ by over half.", "The remaining notes are on the crystal's structure and ground state.", "The gap in r²SCAN is typically 20 to 30% too narrow, by our tests."], "caution": "The crystal's structure or ground state is in some doubt; see the notes after the results.", "values": {"sites": {"Sb": {"isomer_shift_mm_per_s": 7.68, "quadrupole_coupling_mm_per_s": -7.23, "Vzz_1e21_V_per_m2": 16.5, "asymmetry": 0.54, "Vzz_axis": "along a"}}}, "structure": {"cell": {"a": 3.934, "b": 10.079, "c": 9.686}, "sites": [["Sb", "8f", 0, 0.1349, 0.0648], ["O", "4c", 0, 0.2064, 0.25], ["O", "8f", 0, 0.0501, 0.6189], ["O", "8f", 0, 0.3164, 0.5367]], "relaxed_in": "r²SCAN", "starting_structure": "a calculated one from the Materials Project"}, "ground_state": {"method": "r²SCAN", "program": "dft", "energy_above_hull_meV_per_atom": 88, "magnetic_order": "none"}, "notes_on_the_results": {"notes": ["By Löwdin's projections, Sb's valence shell holds 1.00 s and 1.72 p electrons, of which the p orbital along the axis of Vzz holds 0.58 electrons, and the two across it 0.57 each on average. These counts move charge from anions to cations, so they compare only between sites with like neighbours, and to about 0.03 electron. In our tests an imbalance of under 0.2 electron followed the gradient poorly. In a few test crystals an s electron was worth about −19 mm/s of shift, and a p electron +1.", "The remaining notes are on the crystal's structure and ground state.", "The crystal lies 88 meV per atom above another structure of this formula, a measured one (COD 9011205) in space group C2/c."]}, "run_times": {"this_property": ["r²SCAN single point with electric field gradients (14 atoms, 192 k-points): 14 s on 4 vCPUs (AMD EPYC).", "r²SCAN single point (14 atoms, 192 k-points): 19 s on 4 vCPUs (AMD EPYC).", "Together these used 2.2 vCPU-minutes."]}}